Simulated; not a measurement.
{"formula": "CuInHfSe3", "space_group": "Cmcm", "property": "relaxed structure and formation energy", "method": {"name": "r²SCAN", "program": "dft", "known_error": "On compounds other than oxides and halides in our tests, it missed measured formation enthalpies by 0.06 eV per atom and volumes by 1.6% on average. Its competing phases and elements may have used any of our builds. Put on one zero, their energies agreed within 0.13 meV per atom in nine of ten, but about one magnetic run in fifty ended in another state."}, "notes": ["A learned potential took the relaxation's first steps, and DFT finished it. No distortion of lower symmetry was looked for, except any that an order of spins or orbitals brings, so the crystal may be unstable against one.", "The values with spin–orbit coupling rest on a further run, with no atom moved. All the others leave it out.", "The hull is built from a list of measured and predicted phases of these elements, in the same method. Most of those were relaxed by a learned potential and then loosely by DFT, which in a few left the potential's cell as it was.", "In our tests the cohesive energies of 22 transition metals missed by 0.4 eV per atom on average, and a compound carries its elements' errors in proportion.", "A label such as Se1 counts that element's sites, in the structure's order.", "Our list of phases has no other structure of this formula, so none was compared.", "r²SCAN puts Cu's and Ag's filled d levels too high, so such a compound's gap is typically 0.6 to 1.1 eV too narrow, and can close."], "structure": {"cell": {"a": 3.826, "b": 14.474, "c": 10.104}, "sites": [["Cu", "4c", 0, 0.4624, 0.25], ["In", "4c", 0, 0.747, 0.25], ["Hf", "4a", 0, 0, 0], ["Se", "4c", 0, 0.0669, 0.25], ["Se", "8f", 0, 0.3731, 0.0497]], "relaxed_in": "r²SCAN", "before_relaxation": {"source": "a calculated one from the Open Quantum Materials Database", "space_group": "Cmcm", "cell": {"a": 3.823, "b": 14.465, "c": 10.104}, "sites": [["Cu", "4c", 0, 0.4619, 0.25], ["In", "4c", 0, 0.752, 0.25], ["Hf", "4a", 0, 0, 0], ["Se", "4c", 0, 0.0688, 0.25], ["Se", "8f", 0, 0.371, 0.0476]]}}, "values": {"formation_energy_eV_per_atom": -0.931, "energy_above_hull_meV_per_atom": 74, "cohesive_energy_eV_per_atom": 4.3, "band_gap_eV": 0.74, "gap_is_direct": true, "least_direct_gap_eV": 0.74, "density_g_per_cm3": 7.05, "volume_Å3_per_atom": 23.31, "magnetic_order": "none", "formation_energy_with_spin_orbit_eV_per_atom": -0.926, "band_gap_with_spin_orbit_eV": 0.69, "least_direct_gap_with_spin_orbit_eV": 0.74, "dimensions_of_bonding": 3, "is_polar": false, "nearest_neighbours_Å": {"Cu–Se": 2.4, "Hf–Se": 2.7, "In–Se": 3.23}, "neighbours": {"Cu": "4 Se (2 at 2.40 and 2 at 2.44 Å) and 4 Hf at 3.22 Å [CuSe₄ tetrahedron, angles 103 to 115°]", "In": "8 Se (2 at 3.23, 4 at 3.33 and 2 at 3.49 Å)", "Hf": "6 Se (4 at 2.70 and 2 at 2.71 Å) and 4 Cu at 3.22 Å [HfSe₆ octahedron, angles 86 to 94°]", "Se1": "2 Cu at 2.44 Å (103° apart), 2 Hf at 2.71 Å and 2 In at 3.23 Å", "Se2": "1 Cu at 2.40 Å, 2 Hf at 2.70 Å and 3 In (2 at 3.33 and 1 at 3.49 Å)"}, "shortest_distances_of_other_pairs_Å": {"Cu–In": 3.66, "Cu–Cu": 3.83, "In–In": 3.83, "Hf–Hf": 3.83}, "lowest_mixture_of_other_formulas": [{"formula": "HfSe2", "space_group": "P-3m1", "share_of_atoms": 0.5, "formation_energy_eV_per_atom": -1.554, "structure_is_from": "the Materials Project"}, {"formula": "InSe", "space_group": "P6_3/mmc", "share_of_atoms": 0.333, "formation_energy_eV_per_atom": -0.682, "structure_is_from": "the Materials Project"}, {"formula": "Cu", "share_of_atoms": 0.167}], "energy_above_that_mixture_meV_per_atom": 74}, "notes_on_the_results": {"notes": ["Through its 4 Se, Cu shares edges with 3 In and 4 Hf, and corners with 2 Cu (Cu–Se–Cu 103°) and 4 In. Through its 8 Se, In shares faces with 2 In, edges with 3 Cu, 4 In and 6 Hf, and corners with 4 Cu and 4 Hf. Through its 6 Se, Hf shares edges with 4 Cu, 6 In and 2 Hf, and corners with 4 In and 2 Hf (Hf–Se–Hf 138°).", "The formation energy is relative to fcc Cu, tetragonal In, hcp Hf and trigonal Se.", "No moments survive from a start with parallel spins.", "The band gap is direct, at Γ."]}, "run_times": {"relaxation_and_ground_state": ["The learned potential PET-MAD, first guess at the structure, which DFT may not use (12 atoms): 17 s on 4 vCPUs (Intel Xeon).", "r²SCAN single point, 3 runs (12 atoms): from 17 s (81 k-points) to 25 s (192 k-points) on 4 vCPUs (AMD EPYC), summing to 64 s.", "r²SCAN relaxation, 2 runs (12 atoms): 11 s (144 k-points, 2 steps) and 17 s (80 k-points, 6 steps) on 16 vCPUs (AMD EPYC).", "r²SCAN single point with band energies (12 atoms, 96 k-points, bands at 99 k-points): 15 s on 16 vCPUs (AMD EPYC).", "r²SCAN single point with band energies (12 atoms, 96 k-points, bands at 8 k-points): 20 s on 4 vCPUs (AMD EPYC).", "r²SCAN+SOC single point with band energies (12 atoms, 81 k-points, bands at 9 k-points): 17 s on 16 vCPUs (AMD EPYC).", "Together these used 23 vCPU-minutes."]}}